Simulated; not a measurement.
{"formula": "C3H2K2O5", "space_group": "P2_1/c", "property": "electric field gradients and quadrupole couplings", "method": {"name": "r²SCAN+rVV10", "program": "dft", "known_error": "In our tests on 74 crystals, 83 quadrupole couplings of various elements lay typically 10% from the measured ones, and within 25% four times in five, though small ones can be far off."}, "notes": ["The gradients are for atoms at rest. Vzz is the tensor's principal value of largest size. A coupling is the size of eQVzz/h, for the isotope's tabulated quadrupole moment Q (Stone, IAEA, INDC(NDS)-0833, 2021). A site's number counts its element's sites in the structure's order.", "Our tests had no ²H. Where water or a CH₃, NH₃ or NH₄ group turns, a measured coupling is an average, and can be far smaller.", "The remaining notes are on the crystal's structure and ground state.", "The gap in r²SCAN+rVV10 is typically 20 to 30% too narrow, by our tests."], "caution": "Some of these results are doubtful; see the notes after them.", "structure": {"cell": {"a": 6.854, "b": 7.747, "c": 12.06, "beta": 109}, "sites": [["K", "4e", 0.0383, 0.0426, 0.2425], ["K", "4e", 0.2783, 0.1085, 0.5568], ["H", "4e", 0.3633, 0.5773, 0.4742], ["H", "4e", 0.4415, 0.0519, 0.1847], ["C", "4e", 0.1545, 0.7265, 0.5324], ["C", "4e", 0.3411, 0.6058, 0.5584], ["C", "4e", 0.4626, 0.2001, 0.8641], ["O", "4e", 0.0669, 0.7411, 0.6087], ["O", "4e", 0.1082, 0.6919, 0.9367], ["O", "4e", 0.3175, 0.0487, 0.1153], ["O", "4e", 0.3421, 0.1086, 0.7848], ["O", "4e", 0.4374, 0.1447, 0.3847]], "relaxed_in": "r²SCAN+rVV10", "starting_structure": "a measured one from the Crystallography Open Database"}, "values": {"sites": {"K1": {"Vzz_1e21_V_per_m2": 1.54, "asymmetry": 0.73, "Vzz_axis": "at 88° to its shortest bond (to O)", "isotope": "39K", "quadrupole_coupling_size_MHz": 2.25, "highest_NQR_line_MHz": 1.22}, "K2": {"Vzz_1e21_V_per_m2": 2.19, "asymmetry": 0.82, "Vzz_axis": "at 87° to its shortest bond (to O)", "isotope": "39K", "quadrupole_coupling_size_MHz": 3.2, "highest_NQR_line_MHz": 1.77}, "H1": {"Vzz_1e21_V_per_m2": 2.61, "asymmetry": 0.06, "isotope": "2H", "quadrupole_coupling_size_MHz": 0.181, "highest_NQR_line_MHz": 0.138}, "H2": {"Vzz_1e21_V_per_m2": 3.56, "asymmetry": 0.16, "isotope": "2H", "quadrupole_coupling_size_MHz": 0.246, "highest_NQR_line_MHz": 0.194}, "C1": {"Vzz_1e21_V_per_m2": 3.78, "asymmetry": 0.2}, "C2": {"Vzz_1e21_V_per_m2": 3.42, "asymmetry": 0.11}, "C3": {"Vzz_1e21_V_per_m2": 3.85, "asymmetry": 0.18}, "O1": {"Vzz_1e21_V_per_m2": -13.3, "asymmetry": 0.44, "isotope": "17O", "quadrupole_coupling_size_MHz": 8.23, "highest_NQR_line_MHz": 2.38}, "O2": {"Vzz_1e21_V_per_m2": -13.5, "asymmetry": 0.46, "isotope": "17O", "quadrupole_coupling_size_MHz": 8.39, "highest_NQR_line_MHz": 2.42}, "O3": {"Vzz_1e21_V_per_m2": -16.3, "asymmetry": 0.96, "isotope": "17O", "quadrupole_coupling_size_MHz": 10.1, "highest_NQR_line_MHz": 2.68}, "O4": {"Vzz_1e21_V_per_m2": -11.8, "asymmetry": 0.52, "isotope": "17O", "quadrupole_coupling_size_MHz": 7.29, "highest_NQR_line_MHz": 2.09}, "O5": {"Vzz_1e21_V_per_m2": -13.4, "asymmetry": 0.47, "isotope": "17O", "quadrupole_coupling_size_MHz": 8.27, "highest_NQR_line_MHz": 2.39}}}, "ground_state": {"method": "r²SCAN+rVV10", "program": "dft", "energy_above_hull_meV_per_atom": 117, "magnetic_order": "none"}, "notes_on_the_results": {"notes": ["Where the asymmetry is near 1, Vzz's sign and axis say little."]}, "run_times": {"this_property": ["r²SCAN+rVV10 single point with electric field gradients (48 atoms, 72 k-points): 11 s on 16 vCPUs (AMD EPYC)."]}}